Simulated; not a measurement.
{"material": "A free film of monoclinic (P2₁/c) HfO2 with (100) faces, 6 layers of cations thick, at its crystal's own lattice, with 2 × (NH3 taken up) on each face of the cell", "series": ["A free film of monoclinic (P2₁/c) HfO2 with (100) faces, 6 layers of cations thick, at its crystal's own lattice, with both faces ended alike. What changes is the ending.", "A free film of HfO2 with faces that come from the fluorite cube's {100}, 6 layers of cations thick, at its crystal's own lattice, with 2 × (NH3 taken up) on each face of the cell. What changes is the phase and its face.", "A free film of monoclinic (P2₁/c) HfO2 with (100) faces, 6 layers of cations thick, at its crystal's own lattice, with n × (NH3 taken up) on each face of the cell. What changes is the number n.", "A free film of a compound in the phase monoclinic (P2₁/c) with (100) faces, 6 layers of cations thick, at its crystal's own lattice, with 2 × (NH3 taken up) on each face of the cell. What changes is the compound."], "method": "Plane-wave PAW DFT in VASP 6.6.1, with static nuclei and a 600 eV cutoff, on a neutral periodic film of Hf12O24H12N4 with 14 Å of vacuum and a dipole correction. It was cut from the crystal's r²SCAN+rVV10 structure (indexed on a cell of 5.087, 5.183 and 5.249 Å at 90.0°, 99.3° and 90.0°), with a face of 5.183 × 5.249 Å at 90.0°. Energies are on a 2×2 k-mesh that is shifted off Γ. Levels are on a 2×2 one with Γ, which can miss a band's edge, and so are HSE06's energies, as differences from r²SCAN+rVV10's. One-shot HSE06 is HSE06's energy and levels on r²SCAN+rVV10's orbitals, without self-consistency. There is no vibrational energy, substrate or electrode. The learned potential PET-MAD, with an electrostatic term of ours, relaxed 1141 arrangements of a face on 2 cuts of the crystal, with the inside held, and then 47 whole films. With its steps, r²SCAN+rVV10 relaxed 1 structure. No larger cell was searched, and no other phase unless the film fell into it. Every atom was free, with no symmetry. The other functionals' values are single points on that structure and on its crystal's. By our own marks, a film keeps its phase if at most a twentieth of its middle layers' bonds break, as few are new, and as vectors they lie within 0.42 Å of the crystal's on average. A bond that moves by over 1.2 Å counts as broken.", "known_errors": ["r²SCAN+rVV10's adsorption energies of water, with no vibrations, against 10 heats measured on oxides' powders: 39% off on average (our mark is 25%), and 10 are too large in size; the changes between them are 59% off (mark 50%), and 26 of 33 go the right way. This missed our marks.", "r²SCAN+rVV10's adsorption energies of water and ammonia, with no vibrations, against 6 from thermal desorption off single faces of TiO2 and MgO: 24% off on average (our mark is 25%), and 5 are too large in size; the changes between them are 40% off (mark 50%), and 6 of 6 go the right way. This met our marks.", "r²SCAN+rVV10's surface energies with water, against 7 measured on powders: 62% off on average (our mark is 25%), and 0 are too large in size; the changes between them are 92% off (mark 50%), and 13 of 17 go the right way. This missed our marks.", "The crystals' ionisation energies in HSE06, one-shot or self-consistent, against 9 from photoemission on oxides and GaN: 7% off on average (our mark is 10%), and 3 are too large in size; the changes between them are 71% off (mark 50%), and 24 of 27 go the right way. This missed our marks.", "A search with twice the effort, from another seed, found a lower form, by over 0.02 J/m², in 3 of 34 films with an ending or moved ions that keep their phase. The largest gain was 0.09 J/m², or 8% of their mean surface energy.", "The records give the forms so found, but a film with no such start may have missed as much.", "With hydrogen on the faces, the levels depend on which of several nearly tied arrangements is lowest. In 33 of our first 94 watered films with several forms, those within 0.1 eV of each other differed by over 0.5 eV in the vacuum's step, and by up to 1.9 eV, or 30% of an ionisation energy.", "In PBEsol, Quantum ESPRESSO's energies for each area differ from VASP's by 1.1% on average, in 82 of our bare films.", "On average over the 348 of our bare HfO2 films that had both, one-shot HSE06 differs from self-consistent HSE06 by 0.3% in the energy for each area, +0.05 eV (+0.6%) in the ionisation energy and +0.13 eV (+2.5%) in the gap.", "Another code, our DFT code, with its own PAW files, puts the polar, antipolar and tetragonal crystals' r²SCAN+rVV10 energies over the monoclinic's within 2.1 meV per cation of VASP's, and within 3.5%."], "doubts": ["Some of these results are doubtful; see the notes after them."], "thickness_at_the_crystal's_density_nm": 1.51, "r²SCAN+rVV10_phase": "Of the 40 bonds that its middle has as cut, it has broken 0, and it has made 0 new. As vectors they lie 0.02 Å from the crystal's. The coordination there is 6.8. So it keeps its phase.", "energies": {"about": "The film's energy over that of its crystal and the gases, for the area of its two faces, so it's their mean. The cell takes up 4 NH3, as free molecules at 0 K.", "surface_energy_J_per_m2": {"r²SCAN+rVV10": 0.522, "r²SCAN": 0.52, "PBEsol": 0.369, "LDA": 0.091, "one-shot HSE06": 0.63, "HSE06": 0.623, "spread_as_percent_of_the_main_value": 103}, "the_compound's_usual_phase": "monoclinic (P2₁/c)", "the_film's_energy_over_that_phase's_crystal_and_the_gases_meV_per_cation": {"r²SCAN+rVV10": 147.7, "r²SCAN": 147.1, "PBEsol": 104.3, "LDA": 25.6, "one-shot HSE06": 178.3, "HSE06": 176.2}, "coverage": "7.35 × (NH3 taken up) per nm²", "energy_of_the_change_from_the_bare_film_eV": {"for": "each (NH3 taken up)", "r²SCAN+rVV10": -1.426, "r²SCAN": -1.227, "PBEsol": -1.228, "LDA": -1.651, "one-shot HSE06": -1.015, "HSE06": -1.018, "methods_agree_on_the_sign": "yes"}}, "r²SCAN+rVV10_stress": {"about": "The film's stress beyond its crystal's, as the mean of its two faces. It's positive where a face would shrink, and x is along the cell's first axis.", "surface_stress_N_per_m": {"xx": -0.48, "yy": 0.3, "xy": 0.01}}, "levels_eV": {"the_top's_vacuum_over_the_bottom's": {"r²SCAN+rVV10": -0.02, "r²SCAN": -0.02, "PBEsol": -0.02, "LDA": -0.02, "HSE06": -0.02}, "about_the_edges": "Against the vacuum beside each face. The film's own edges are its last filled and first empty levels, wherever in the film they lie. The crystal's edges are those of the bulk, placed by the mean potential at the middle layers' cations, so they leave out surface states and confinement.", "the_film's_own_edges": {"r²SCAN+rVV10": {"top": {"ionisation_energy": 4.49, "electron_affinity": 0.44}, "bottom": {"ionisation_energy": 4.5, "electron_affinity": 0.46}, "gap": 4.05}, "one-shot HSE06": {"top": {"ionisation_energy": 5.23, "electron_affinity": 0.55}, "bottom": {"ionisation_energy": 5.24, "electron_affinity": 0.57}, "gap": 4.68}, "HSE06": {"top": {"ionisation_energy": 5.14, "electron_affinity": 0.56}, "bottom": {"ionisation_energy": 5.16, "electron_affinity": 0.58}, "gap": 4.58}}, "the_crystal's_edges": {"r²SCAN+rVV10": {"top": {"ionisation_energy": 4.43, "electron_affinity": -0.12}, "bottom": {"ionisation_energy": 4.45, "electron_affinity": -0.1}, "gap": 4.55}, "one-shot HSE06": {"top": {"ionisation_energy": 5.17, "electron_affinity": -0.58}, "bottom": {"ionisation_energy": 5.19, "electron_affinity": -0.57}, "gap": 5.76}, "HSE06": {"top": {"ionisation_energy": 5.09, "electron_affinity": -0.57}, "bottom": {"ionisation_energy": 5.11, "electron_affinity": -0.55}, "gap": 5.66}}, "change_in_the_crystal's_ionisation_energy_from_the_bare_film_as_the_faces'_mean": {"r²SCAN+rVV10": -3.5, "one-shot HSE06": -3.49, "HSE06": -3.58, "methods_agree_on_the_sign": "yes"}}, "r²SCAN+rVV10_structure": {"about": "Coordinations are Hoppe's effective ones, with their weighted bond lengths. An anion's charge is Bader's, with its hydrogens'. A face's anions are those down to 1.2 Å under its outer layer of cations.", "space_group_within_0.05_A": "P2_1/c", "its_cut_leaves_two_like_faces": true, "the_crystal": {"coordination": 6.8, "bond_A": 2.125, "bader_charge_e": 2.65, "anions": ["4 O on 3 cations at 2.08 Å, -1.30 e", "4 O on 4 cations at 2.19 Å, -1.35 e"]}, "layers_of_cations_from_the_top": {"coordination": [6.6, 6.8, 6.8, 6.8, 6.8, 6.6], "bond_A": [2.143, 2.123, 2.126, 2.126, 2.123, 2.143], "bader_charge_e": [2.6, 2.65, 2.65, 2.65, 2.65, 2.6]}, "spacings_between_them_A": [2.206, 2.784, 2.234, 2.784, 2.207], "their_changes_from_the_crystal's_percent": [-1.4, 0.1, -0.2, 0.1, -1.4], "each_face's_anions_and_any_foreign_ones_inside": {"top": ["2 NH3 on 1 cation at 2.32 Å, +0.05 e", "2 O on 2 cations at 2.04 Å, -1.29 e", "2 O on 4 cations at 2.22 Å, -1.36 e"], "bottom": ["2 NH3 on 1 cation at 2.32 Å, +0.05 e", "2 O on 2 cations at 2.04 Å, -1.29 e", "2 O on 4 cations at 2.22 Å, -1.36 e"]}, "cell_A": [[5.183, 0.0, 0.0], [0.0, 5.249, 0.0], [0.0, 0.0, 31.8]], "fractional_positions": {"H": "0.4200 0.2122 0.7793; 0.0783 0.7120 0.7793; 0.4610 0.9349 0.7561; 0.0375 0.4347 0.7561; 0.1714 0.0850 0.7514; 0.3269 0.5850 0.7514; 0.6711 0.6937 0.2487; 0.8265 0.1939 0.2486; 0.9605 0.8443 0.2441; 0.5369 0.3441 0.2440; 0.9200 0.5673 0.2207; 0.5778 0.0670 0.2207", "N": "0.3686 0.1058 0.7542; 0.1297 0.6057 0.7541; 0.8684 0.6731 0.2459; 0.6293 0.1731 0.2459", "O": "0.8557 0.0734 0.7234; 0.6428 0.5734 0.7234; 0.2640 0.9891 0.6672; 0.2344 0.4890 0.6672; 0.7409 0.9723 0.6475; 0.7575 0.4722 0.6475; 0.1557 0.8847 0.5907; 0.3426 0.3848 0.5907; 0.6542 0.7371 0.5670; 0.8443 0.2372 0.5670; 0.2400 0.6494 0.5085; 0.2583 0.1494 0.5085; 0.7400 0.1288 0.4915; 0.7583 0.6288 0.4915; 0.1541 0.0411 0.4330; 0.3441 0.5411 0.4330; 0.6557 0.8933 0.4093; 0.8425 0.3934 0.4093; 0.2407 0.8059 0.3525; 0.2573 0.3059 0.3525; 0.7638 0.7891 0.3329; 0.7343 0.2891 0.3329; 0.3555 0.7048 0.2766; 0.1425 0.2049 0.2766", "Hf": "0.5618 0.2392 0.6921; 0.9367 0.7392 0.6921; 0.4522 0.7235 0.6227; 0.0462 0.2236 0.6227; 0.9557 0.8964 0.5351; 0.5427 0.3964 0.5351; 0.4556 0.8819 0.4649; 0.0426 0.3819 0.4649; 0.9520 0.0546 0.3773; 0.5461 0.5546 0.3773; 0.0615 0.5390 0.3079; 0.4364 0.0390 0.3079"}}, "notes_on_the_results": {"doubts": ["The first empty level of the film lies so near the vacuum's that it may be a state of the vacuum."]}, "run_times": ["a crystal's r²SCAN+rVV10 relaxation in VASP, with steps from PET-MAD (12 atoms): 473 s on 16 vCPUs (AMD EPYC).", "a search of the faces with the learned potential PET-MAD, 7 runs (36 to 52 atoms): 113 to 711 s each on 16 vCPUs (AMD EPYC, Intel Xeon).", "a film's r²SCAN+rVV10 relaxation in VASP, with steps from PET-MAD, 4 runs (36 to 52 atoms): 467 to 670 s each on 16 vCPUs (AMD EPYC).", "relaxations with the learned potential PET-MAD, 4 runs (36 to 52 atoms): 23 to 181 s each on 8 vCPUs (AMD EPYC, Intel Xeon).", "a film's single points in VASP, in r²SCAN+rVV10, r²SCAN, PBEsol and the LDA, with Bader's charges by critic2, 2 runs (36 to 52 atoms): 401 to 998 s each on 16 vCPUs (AMD EPYC, Intel Xeon).", "a film's one-shot HSE06 single point in VASP, after one in r²SCAN+rVV10, 2 runs (36 to 52 atoms): 400 to 608 s each on 16 vCPUs (AMD EPYC).", "a film's HSE06 single point in VASP, after one in r²SCAN+rVV10, 2 runs (36 to 52 atoms): 1,178 to 2,570 s each on 32 vCPUs (AMD EPYC, Intel Xeon).", "a crystal's single points in VASP, in r²SCAN+rVV10, r²SCAN, PBEsol and the LDA, with Bader's charges by critic2 (12 atoms): 158 s on 8 vCPUs (AMD EPYC).", "a crystal's one-shot HSE06 single point in VASP, after one in r²SCAN+rVV10, 2 runs (12 atoms): 101 to 135 s each on 8 vCPUs (AMD EPYC).", "a crystal's HSE06 single point in VASP, after one in r²SCAN+rVV10 (12 atoms): 631 s on 16 vCPUs (AMD EPYC).", "a crystal's single points in VASP, in r²SCAN+rVV10, r²SCAN, PBEsol and the LDA, with Bader's charges by critic2 (12 atoms): 176 s on 16 vCPUs (AMD EPYC).", "a crystal's HSE06 single point in VASP, after one in r²SCAN+rVV10 (12 atoms): 583 s on 32 vCPUs (AMD EPYC).", "a molecule's r²SCAN+rVV10 relaxation in VASP, and its single points in the other functionals (4 atoms): 344 s on 16 vCPUs (Intel Xeon)."]}